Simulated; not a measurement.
{"formula": "ZnFe2O4", "space_group": "Fd-3m", "property": "relaxed structure and ground state", "method": {"name": "revPBE", "program": "dft", "in_general": "The crystal is relaxed with density functional theory in a plane-wave PAW code, using revPBE, a GGA functional, with spin. DFT starts from a learned potential's guess (PET-MAD or PET-OMat) where that lies near the starting structure, and from the starting structure too where the guess goes far. A few collinear magnetic orders are tried wherever a moment survives, and the relaxation keeps the starting symmetry unless such an order lowers it. All this is at 0 K, for perfectly ordered crystals, without zero-point energy, spin–orbit coupling, a Hubbard U or long-range dispersion forces."}, "structure": {"origin_choice": 2, "cell": {"a": 8.564}, "sites": [["Zn", "8a", 0.125, 0.125, 0.125], ["Fe", "16d", 0.5, 0.5, 0.5], ["O", "32e", 0.2609, 0.2609, 0.2609]], "relaxed_in": "revPBE", "starting_structure": "a measured one from the Crystallography Open Database", "before_relaxation": {"space_group": "Fd-3m", "origin_choice": 2, "cell": {"a": 8.441}, "sites": [["Zn", "8a", 0.125, 0.125, 0.125], ["Fe", "16d", 0.5, 0.5, 0.5], ["O", "32e", 0.2605, 0.2605, 0.2605]]}}, "values": {"volume_Å3_per_atom": 11.22, "density_g_per_cm3": 5.1, "formation_energy_eV_per_atom": -1.15, "band_gap_eV": 0.5, "least_direct_gap_eV": 0.5, "magnetic_order": "antiferromagnetic", "net_spin_moment_μB_per_formula_unit": 0.0, "largest_atomic_spin_moment_μB": 3.69}, "measured": ["Measured at an unlisted temperature: a = 8.441 Å (Levy et al., Physics and Chemistry of Minerals, 2000; COD 9006893). The relaxed volume is 4.4% larger. In the measured cell, the relaxed fractional coordinates put every atom within 0.01 Å of its measured place."], "notes_on_the_results": {"notes": ["Relaxed ZnFe₂O₄: space group Fd-3m, 14 atoms in the primitive cell, 11.22 Å³ per atom, 5.10 g/cm³", "Neighbours: Zn has 4 O at 2.02 Å [ZnO₄ tetrahedron]. Fe has 6 O at 2.05 Å [FeO₆ octahedron, angles 85 to 95°]. O has 1 Zn at 2.02 Å and 3 Fe at 2.05 Å. The shortest Fe–Fe distance is 3.03 Å, Zn–Fe 3.55 Å and Zn–Zn 3.71 Å.", "Formation energy: −1.150 eV per atom, from hcp Zn (space group P6_3/mmc), ferromagnetic bcc Fe (space group Im-3m) and O₂ molecules.", "Magnetism: antiferromagnetic, with no net moment. Spins are opposed in 2/3 of the Fe–Fe pairs at 3.03 Å. The spins form (210) layers 1.0 Å apart, two up and two down. The moments within atomic spheres, whose radii are about 0.4 of each atom's shortest bond and so grow with it, are Fe ±3.69, O ±0.08 μB.", "This is the lowest state found from six collinear starts. On the structure relaxed from parallel spins, rougher runs with fewer k-points give the states these energies in meV per Fe, by the share of Fe–Fe pairs that are opposed: this order (2/3 at 3.04 Å and 1/3 at 5.26 Å), −115; 2/3 at 3.04 Å and 2/3 at 5.26 Å, −102; 1/3 at 3.04 Å and 2/3 at 5.26 Å, −79; half at 3.04 Å and half at 5.26 Å, −77; parallel, 0. With each relaxed and with the full k-points, this state lies 123 meV per Fe below parallel spins. The list leaves out the state without moments, which lies at +709. In the list, the state at 0 is a metal.", "This order strains the crystal by up to 0.6% and shifts atoms by up to 0.01 Å, which is averaged out in the structure above. Before that averaging, Fe has 6 O (2 at 2.04, 2 at 2.05 and 2 at 2.07 Å).", "Band gap (revPBE): 0.50 eV, direct. That is in the zone of the magnetic cell, which is twice as large as the crystal's primitive cell and folds its bands."]}, "run_times": {"this_calculation": ["revPBE single point, 12 runs: from 5 s (14 atoms, 5×5×5 k-mesh, spin-polarised, light settings) to 2.2 min (28 atoms, 64 k-points, spin-polarised, light settings) on 4 vCPUs (Intel Xeon), summing to 7.8 min.", "revPBE single point (28 atoms, 256 k-points, spin-polarised): 35 s on 16 vCPUs (Intel Xeon).", "revPBE relaxation, 3 runs (spin-polarised): from 60 s (14 atoms, 7×7×7 k-mesh, 5 steps) to 7.2 min (28 atoms, 108 k-points, 9 steps) on 16 vCPUs (Intel Xeon), summing to 11 min.", "revPBE relaxation (14 atoms, 6×6×6 k-mesh, 6 steps): 15 s on 4 vCPUs (Intel Xeon).", "revPBE single point with band energies, 3 runs (28 atoms, 108 k-points, spin-polarised): from 69 s (bands at 66 k-points) to 94 s (bands at 12 k-points) on 16 vCPUs (Intel Xeon), summing to 4.0 min.", "Together these used 4.8 vCPU-hours."]}}